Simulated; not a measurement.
{"formula": "Y2ZnSb", "space_group": "Amm2", "property": "Mössbauer parameters", "of": {"nucleus": "121Sb"}, "method": {"name": "r²SCAN+rVV10", "program": "dft", "known_error": "In our tests its isomer shifts missed 16 measured ones by 0.5 mm/s on average, and its quadrupole couplings missed 83 measured ones of various elements, three of them Sb's, by 10% in the median."}, "notes": ["The parameters are for atoms at rest. Velocities are for the γ ray of 37.13 keV. The coupling is eQVzz, for the ground level's tabulated quadrupole moment Q of −543 mb (Stone, IAEA, INDC(NDS)-0833, 2021).", "The isomer shift is against InSb, from the density at the nucleus by a straight line that is fitted to the measured shifts of 16 sites. In our tests that line put InSb itself at +0.47 mm/s, and not at zero. How well it ranks similar crystals hasn't been tested.", "Spin–orbit coupling is left out, which can move the gradients at and beside Sb. In our tests it moved some heavy elements' by next to nothing, and Bi's in Bi₂Se₃ by over half."], "structure": {"cell": {"a": 4.153, "b": 4.333, "c": 11.16}, "sites": [["Y", "2a", 0, 0, 0], ["Y", "2b", 0.5, 0, 0.2856], ["Zn", "2a", 0, 0, 0.7366], ["Sb", "2b", 0.5, 0, 0.5684]], "relaxed_in": "r²SCAN+rVV10", "starting_structure": "a calculated one from the Alexandria database"}, "values": {"sites": {"Sb": {"isomer_shift_mm_per_s": 1.76, "quadrupole_coupling_mm_per_s": 3.43, "Vzz_1e21_V_per_m2": -7.83, "asymmetry": 0.41, "Vzz_axis": "along b"}}}, "ground_state": {"method": "r²SCAN+rVV10", "program": "dft", "energy_above_hull_meV_per_atom": 49, "magnetic_order": "none"}, "notes_on_the_results": {"notes": ["By Löwdin's projections, Sb's valence shell holds 1.51 s and 4.05 p electrons, of which the p orbital along the axis of Vzz holds 1.35 electrons, and the two across it 1.35 each on average. These counts move charge from anions to cations, so they compare only between sites with like neighbours, and to about 0.03 electron. In our tests an imbalance of under 0.2 electron followed the gradient poorly. In a few test crystals an s electron was worth about −19 mm/s of shift, and a p electron +1."]}, "run_times": {"this_property": ["r²SCAN+rVV10 single point with electric field gradients, 2 runs (4 atoms): 19 s (3,840 k-points) and 49 s (10,164 k-points) on 16 vCPUs (AMD EPYC).", "r²SCAN+rVV10 single point (4 atoms, 2,048 k-points): 16 s on 16 vCPUs (AMD EPYC).", "Together these used 22 vCPU-minutes."]}}